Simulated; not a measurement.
{"formula": "Zr3PtAu2Al3", "space_group": "P-62m", "property": "relaxed structure and formation energy", "method": {"name": "r²SCAN", "program": "our DFT code", "known_error": "On alloys and other crystals with few anions or none in our tests, it missed measured formation enthalpies by 0.05 eV per atom and volumes by 1.5% on average. Its competing phases and elements may have used any of our builds. Put on one zero, their energies agreed within 0.13 meV per atom in nine of ten, but about one magnetic run in fifty ended in another state."}, "notes": ["A learned potential took the relaxation's first steps, and DFT finished it. No distortion of lower symmetry was looked for, except any that an order of spins or orbitals brings, so the crystal may be unstable against one.", "The values with spin–orbit coupling rest on a further run, with no atom moved. All the others leave it out. In our tests on six compounds, our DFT code and VASP differed by 0.01 eV per atom on average in the coupling's effect on the formation energy.", "The hull is built from a list of measured and predicted phases of these elements, in the same method. Most of those were relaxed by a learned potential and then loosely by DFT, which in a few left the potential's cell as it was.", "In our tests the cohesive energies of 22 transition metals missed by 0.4 eV per atom on average, and a compound carries its elements' errors in proportion.", "The states at the Fermi level are averaged over about 0.1 eV.", "The formation energy is relative to ω-Zr (lower in r²SCAN than its usual form), fcc Pt, fcc Au and fcc Al.", "Our list of phases has no other structure of this formula, so none was compared."], "structure": {"cell": {"a": 6.786, "c": 4.115}, "sites": [["Zr", "3f", 0.4112, 0, 0], ["Pt", "1a", 0, 0, 0], ["Au", "2d", "1/3", "2/3", 0.5], ["Al", "3g", 0.7565, 0, 0.5]], "relaxed_in": "r²SCAN", "before_relaxation": {"source": "a calculated one from the Open Quantum Materials Database", "space_group": "P-62m", "cell": {"a": 6.912, "c": 3.996}, "sites": [["Zr", "3f", 0.4073, 0, 0], ["Pt", "1a", 0, 0, 0], ["Au", "2d", "1/3", "2/3", 0.5], ["Al", "3g", 0.7547, 0, 0.5]]}}, "values": {"formation_energy_eV_per_atom": -0.891, "energy_above_hull_meV_per_atom": 0, "cohesive_energy_eV_per_atom": 5.38, "band_gap_eV": 0.0, "states_at_fermi_level_per_eV_per_atom": 0.32, "unenhanced_sommerfeld_coefficient_mJ_per_K2_per_mol_of_atoms": 0.76, "density_g_per_cm3": 9.55, "volume_Å3_per_atom": 18.23, "magnetic_order": "none", "formation_energy_with_spin_orbit_eV_per_atom": -0.923, "band_gap_with_spin_orbit_eV": 0.0, "states_at_fermi_level_with_spin_orbit_per_eV_per_atom": 0.33, "dimensions_of_bonding": 3, "is_polar": false, "nearest_neighbours_Å": {"Au–Al": 2.62, "Pt–Al": 2.64, "Zr–Pt": 2.79}, "neighbours": {"Zr": "1 Pt at 2.79 Å, 4 Au at 2.90 Å, 6 Al (2 at 3.12 and 4 at 3.18 Å) and 4 Zr at 3.55 Å", "Pt": "6 Al at 2.64 Å and 3 Zr at 2.79 Å", "Au": "3 Al at 2.62 Å and 6 Zr at 2.90 Å", "Al": "2 Au at 2.62 Å, 2 Pt at 2.64 Å, 2 Al at 2.86 Å and 6 Zr (2 at 3.12 and 4 at 3.18 Å)"}, "shortest_distances_of_other_pairs_Å": {"Au–Au": 3.92}, "lowest_mixture_of_other_formulas": [{"formula": "ZrAuAl", "space_group": "Pnma", "share_of_atoms": 0.667, "formation_energy_eV_per_atom": -0.689, "structure_is_from": "Alexandria"}, {"formula": "ZrPtAl", "space_group": "P-62c", "share_of_atoms": 0.333, "formation_energy_eV_per_atom": -1.139, "structure_is_from": "the Materials Project"}], "energy_above_that_mixture_meV_per_atom": -51}, "notes_on_the_results": {"notes": ["The relaxed crystal is itself among the listed phases, one from OQMD.", "No lower state came from starting with parallel spins."]}, "run_times": {"relaxation_and_ground_state": ["The learned potential PET-MAD, first guess at the structure, which DFT may not use (9 atoms): 15 s on 4 vCPUs (AMD EPYC).", "Our DFT code, r²SCAN single point, 5 runs (9 atoms): from 9 s (243 k-points, light settings) to 23 s (243 k-points, spin-polarised, light settings) on 4 vCPUs (AMD EPYC), summing to 83 s.", "Our DFT code, r²SCAN relaxation (9 atoms, 324 k-points, 5 steps): 19 s on 4 vCPUs (AMD EPYC).", "Our DFT code, r²SCAN single point with band energies (9 atoms, 360 k-points, bands at 134 k-points): 11 s on 16 vCPUs (AMD EPYC).", "Our DFT code, r²SCAN single point with density of states (9 atoms, 175 k-points, 1,400-point k-mesh for the density of states): 21 s on 4 vCPUs (AMD EPYC).", "Our DFT code, r²SCAN+SOC single point with density of states (9 atoms, 175 k-points, 1,400-point k-mesh for the density of states): 23 s on 16 vCPUs (AMD EPYC).", "Together these used 18 vCPU-minutes."]}}